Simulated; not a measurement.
{"formula": "SrAl2(SeO3)4", "space_group": "P-1", "property": "electric field gradients and quadrupole couplings", "method": {"name": "r²SCAN", "program": "dft", "known_error": "In our tests on 74 crystals, 83 quadrupole couplings of various elements lay typically 10% from the measured ones, and within 25% four times in five, though small ones can be far off."}, "notes": ["The gradients are for atoms at rest. Vzz is the tensor's principal value of largest size. A coupling is the size of eQVzz/h, for the isotope's tabulated quadrupole moment Q (Stone, IAEA, INDC(NDS)-0833, 2021). A site's number counts its element's sites in the structure's order.", "The remaining notes are on the crystal's structure and ground state.", "The gap in r²SCAN is typically 20 to 30% too narrow, by our tests."], "values": {"sites": {"Sr": {"Vzz_1e21_V_per_m2": 3.36, "asymmetry": 0.35, "isotope": "87Sr", "quadrupole_coupling_size_MHz": 24.8, "highest_NQR_line_MHz": 4.09}, "Al1": {"Vzz_1e21_V_per_m2": -0.25, "asymmetry": 0.43, "Vzz_axis": "at 67° to its shortest bond (to O)", "isotope": "27Al", "quadrupole_coupling_size_MHz": 0.9, "highest_NQR_line_MHz": 0.261}, "Al2": {"Vzz_1e21_V_per_m2": 0.65, "asymmetry": 0.56, "Vzz_axis": "towards a neighbouring O", "isotope": "27Al", "quadrupole_coupling_size_MHz": 2.3, "highest_NQR_line_MHz": 0.655}, "Al3": {"Vzz_1e21_V_per_m2": -1.46, "asymmetry": 0.32, "Vzz_axis": "towards a neighbouring O", "isotope": "27Al", "quadrupole_coupling_size_MHz": 5.17, "highest_NQR_line_MHz": 1.52}, "Se1": {"Vzz_1e21_V_per_m2": -36.2, "asymmetry": 0.11}, "Se2": {"Vzz_1e21_V_per_m2": -37.0, "asymmetry": 0.15}, "Se3": {"Vzz_1e21_V_per_m2": -34.7, "asymmetry": 0.06}, "Se4": {"Vzz_1e21_V_per_m2": -35.4, "asymmetry": 0.07}, "O1": {"Vzz_1e21_V_per_m2": 14.5, "asymmetry": 0.08, "isotope": "17O", "quadrupole_coupling_size_MHz": 9.0, "highest_NQR_line_MHz": 2.7}, "O2": {"Vzz_1e21_V_per_m2": 14.6, "asymmetry": 0.11, "isotope": "17O", "quadrupole_coupling_size_MHz": 9.02, "highest_NQR_line_MHz": 2.7}, "O3": {"Vzz_1e21_V_per_m2": 13.2, "asymmetry": 0.36, "isotope": "17O", "quadrupole_coupling_size_MHz": 8.17, "highest_NQR_line_MHz": 2.39}, "O4": {"Vzz_1e21_V_per_m2": 14.4, "asymmetry": 0.36, "isotope": "17O", "quadrupole_coupling_size_MHz": 8.89, "highest_NQR_line_MHz": 2.6}, "O5": {"Vzz_1e21_V_per_m2": 13.4, "asymmetry": 0.42, "isotope": "17O", "quadrupole_coupling_size_MHz": 8.32, "highest_NQR_line_MHz": 2.42}, "O6": {"Vzz_1e21_V_per_m2": 14.0, "asymmetry": 0.37, "isotope": "17O", "quadrupole_coupling_size_MHz": 8.64, "highest_NQR_line_MHz": 2.53}, "O7": {"Vzz_1e21_V_per_m2": 14.7, "asymmetry": 0.08, "isotope": "17O", "quadrupole_coupling_size_MHz": 9.1, "highest_NQR_line_MHz": 2.73}, "O8": {"Vzz_1e21_V_per_m2": 14.1, "asymmetry": 0.17, "isotope": "17O", "quadrupole_coupling_size_MHz": 8.73, "highest_NQR_line_MHz": 2.61}, "O9": {"Vzz_1e21_V_per_m2": 14.4, "asymmetry": 0.11, "isotope": "17O", "quadrupole_coupling_size_MHz": 8.93, "highest_NQR_line_MHz": 2.67}, "O10": {"Vzz_1e21_V_per_m2": 14.3, "asymmetry": 0.17, "isotope": "17O", "quadrupole_coupling_size_MHz": 8.87, "highest_NQR_line_MHz": 2.65}, "O11": {"Vzz_1e21_V_per_m2": 14.0, "asymmetry": 0.21, "isotope": "17O", "quadrupole_coupling_size_MHz": 8.7, "highest_NQR_line_MHz": 2.58}, "O12": {"Vzz_1e21_V_per_m2": 14.3, "asymmetry": 0.2, "isotope": "17O", "quadrupole_coupling_size_MHz": 8.82, "highest_NQR_line_MHz": 2.63}}}, "structure": {"cell": {"a": 5.09, "b": 6.76, "c": 14.757, "alpha": 86.27, "beta": 89.43, "gamma": 84.67}, "sites": [["Sr", "2i", 0.0736, 0.0087, 0.2511], ["Al", "1a", 0, 0, 0], ["Al", "1b", 0, 0, 0.5], ["Al", "2i", 0.4661, 0.4981, 0.2489], ["Se", "2i", 0.0304, 0.5566, 0.6219], ["Se", "2i", 0.0368, 0.4441, 0.8798], ["Se", "2i", 0.4627, 0.2024, 0.5828], ["Se", "2i", 0.4863, 0.2005, 0.0809], ["O", "2i", 0.0036, 0.2738, 0.9668], ["O", "2i", 0.0639, 0.7227, 0.5331], ["O", "2i", 0.134, 0.6468, 0.2068], ["O", "2i", 0.2037, 0.0622, 0.6003], ["O", "2i", 0.2044, 0.6474, 0.7076], ["O", "2i", 0.2139, 0.9281, 0.897], ["O", "2i", 0.2863, 0.3812, 0.3471], ["O", "2i", 0.2872, 0.9828, 0.4192], ["O", "2i", 0.293, 0.008, 0.078], ["O", "2i", 0.359, 0.3923, 0.8517], ["O", "2i", 0.4021, 0.2612, 0.1894], ["O", "2i", 0.4997, 0.7415, 0.3072]], "relaxed_in": "r²SCAN", "starting_structure": "a guess, made by putting other elements into another crystal's structure, and relaxing or resizing it with learned potentials"}, "ground_state": {"method": "r²SCAN", "program": "dft", "energy_above_hull_meV_per_atom": 0, "magnetic_order": "none"}, "notes_on_the_results": {"notes": ["By Löwdin's projections, Al1's p orbital along the axis of Vzz holds 0.44 electrons, and the two across it 0.44 each on average; Al2's p orbital along the axis of Vzz holds 0.44 electrons, and the two across it 0.44 each on average; Al3's p orbital along the axis of Vzz holds 0.44 electrons, and the two across it 0.43 each on average. These counts move charge from anions to cations, so they compare only between sites with like neighbours, and to about 0.03 electron. In our tests an imbalance of under 0.2 electron followed the gradient poorly."]}, "run_times": {"this_property": ["r²SCAN single point with electric field gradients (38 atoms, 80 k-points): 26 s on 16 vCPUs (AMD EPYC).", "r²SCAN single point (38 atoms, 80 k-points): 39 s on 16 vCPUs (AMD EPYC).", "Together these used 17 vCPU-minutes."]}}